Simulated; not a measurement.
{"formula": "KLiPuS3", "space_group": "Cmcm", "property": "electric field gradients and quadrupole couplings", "method": {"name": "r²SCAN", "program": "dft", "known_error": "In our tests on 74 crystals, none a known magnet or with a U, 83 quadrupole couplings lay typically 10% from the measured ones, but small ones can be far off, and in four salts with nearly degenerate d orbitals Fe's Mössbauer splittings were mostly 1.6 to 3 times too large."}, "notes": ["The gradients are for atoms at rest. Vzz is the tensor's principal value of largest size. A coupling is the size of eQVzz/h, for the isotope's tabulated quadrupole moment Q (Stone, IAEA, INDC(NDS)-0833, 2021). A site's number counts its element's sites in the structure's order.", "Spin–orbit coupling is left out, which can move the gradients at and beside Pu. In our tests it moved some heavy elements' by next to nothing, and Bi's in Bi₂Se₃ by over half.", "The gradients are those of the magnetic state, whose order, uneven filling of the orbitals or slight distortion can give a site a gradient or an asymmetry that the structure's symmetry forbids. Where it makes a site's atoms differ, the largest is given. An NQR line leaves out the hyperfine field of that order, which would split it.", "The remaining notes are on the crystal's structure and ground state.", "A partly filled 5f shell has several states in r²SCAN, and a calculation can end in one that is up to 0.1 eV per atom above the lowest, with another gap and another ranking of the magnetic orders.", "r²SCAN puts the filled 5f levels of plutonium too high and the empty ones too low, so the real gap may be much wider than r²SCAN's.", "r²SCAN can choose the wrong magnetic order, or give one to a crystal that really has none."], "caution": "Some of these results are doubtful; see the notes after them.", "values": {"sites": {"K": {"Vzz_1e21_V_per_m2": 0.42, "asymmetry": 0.6, "isotope": "39K", "quadrupole_coupling_size_MHz": 0.612, "highest_NQR_line_MHz": 0.324}, "Li": {"Vzz_1e21_V_per_m2": 0.048, "asymmetry": 0.98, "isotope": "7Li", "quadrupole_coupling_size_MHz": 0.047, "highest_NQR_line_MHz": 0.027}, "Pu": {"Vzz_1e21_V_per_m2": null}, "S1": {"Vzz_1e21_V_per_m2": -1.04, "asymmetry": 0.86, "isotope": "33S", "quadrupole_coupling_size_MHz": 1.74, "highest_NQR_line_MHz": 0.973}, "S2": {"Vzz_1e21_V_per_m2": -1.55, "asymmetry": 0.08, "isotope": "33S", "quadrupole_coupling_size_MHz": 2.59, "highest_NQR_line_MHz": 1.3}}}, "structure": {"cell": {"a": 4.088, "b": 13.666, "c": 10.455}, "sites": [["K", "4c", 0, 0.261, 0.25], ["Li", "4c", 0, 0.5364, 0.25], ["Pu", "4a", 0, 0, 0], ["S", "4c", 0, 0.9439, 0.25], ["S", "8f", 0, 0.3777, 0.5528]], "relaxed_in": "r²SCAN", "starting_structure": "a calculated one from the Open Quantum Materials Database"}, "ground_state": {"method": "r²SCAN", "program": "dft", "energy_above_hull_meV_per_atom": null, "magnetic_order": "ferromagnetic", "kind_of_order_is_decided_in_this_method": false}, "notes_on_the_results": {"notes": ["In 10²¹ V/m², Vzz comes out as −31.8 (asymmetry 0.39) at Pu. That isn't given as a value, since the f shell may be partly filled, and this calculation can't be relied on for which of its orbitals are filled.", "Where the asymmetry is near 1, Vzz's sign and axis say little.", "The remaining notes are on the crystal's structure and ground state.", "The ground state's moments on plutonium are the spins alone, without the orbital moments that spin–orbit coupling brings. The real moments on plutonium, and their order, may be quite different, or they may vanish.", "The magnetic order is undecided, since the lowest states are too close to rank with confidence.", "An order of the f orbitals shifts atoms by up to 0.03 Å, which is averaged out in the structure that is given.", "The gap can differ in other magnetic orders that lie close in energy.", "The f electrons can settle in several states here, and a plain start needn't reach the lowest. So after a first relaxation and search of the magnetic orders, the DFT code searched for it, on coarse settings and with no symmetry imposed. The r²SCAN structure and order were then found again, starting from that search's orbitals, which have less symmetry than the structure that is given, as the final ones may. A lower state may still exist, as in a larger cell. The crystal isn't compared with competing phases, since their orbitals weren't searched in that way. The ground state wasn't run with spin–orbit coupling."]}, "run_times": {"this_property": ["r²SCAN single point with electric field gradients (12 atoms, 144 k-points, spin-polarised): 90 s on 4 vCPUs (Intel Xeon)."]}}